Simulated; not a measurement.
{"formula": "TiIrSb", "space_group": "F-43m", "property": "phonon spectrum", "method": {"name": "harmonic phonons by finite displacements in r²SCAN", "program": "The DFT code for the forces and phonopy 4.13 for the interpolation, with our own scripts for the force constants and sums", "known_error": "In our tests of r²SCAN on insulators without moments, the highest optical frequency at Γ, without any longitudinal shift, was typically 1.3% from the measured one (91 crystals) and the entropy at 298 K 1.2% (62), with nine in ten within about 6 and 4%, but one soft polar mode was 30% too low."}, "notes": ["The force constants are from frozen waves at 8 distinct wavevectors, on a superlattice that is at least 17 Å across.", "The LO–TO splitting is from Born charges and ε∞ found by perturbation theory with r²SCAN.", "The optical frequencies at Γ are without the shift of the longitudinal modes.", "The sums over the modes are given whether or not the crystal survives to each temperature, and leave out anharmonicity and thermal expansion.", "An instability between the calculated wavevectors could be missed, as could a weak one to a uniform strain.", "The Debye temperature is that of a Debye spectrum with the same mean frequency, and can lie far from the usual one, which rests on the sound waves.", "The dispersion's lines are in the reciprocal axes of the conventional cell, and run from Γ up to the wave that doubles the primitive cell. A point with * is interpolated, which is least sure for the lowest branches, and can make a real mode imaginary. At ζ = 0 the longitudinal modes have their shift for that direction.", "The values leave out spin–orbit coupling.", "The remaining notes are on the crystal's structure and ground state.", "With spin–orbit coupling a gap in r²SCAN is usually too narrow, so it needn't be nearer the real one than the gap without."], "caution": "The crystal's structure or ground state is in some doubt; see the notes after the results.", "structure": {"cell": {"a": 6.137}, "sites": [["Ti", "4a", 0, 0, 0], ["Ir", "4c", 0.25, 0.25, 0.25], ["Sb", "4b", 0.5, 0.5, 0.5]], "relaxed_in": "r²SCAN", "starting_structure": "a calculated one from the Alexandria database"}, "values": {"has_imaginary_modes": false, "highest_frequency_cm-1": 288, "optical_frequencies_at_gamma_cm-1": [192, 192, 192, 229, 229, 229], "highest_longitudinal_frequency_at_gamma_cm-1": 264, "frequencies_at_zone_boundary_cm-1": {"L": [89, 89, 152, 188, 189, 189, 234, 234, 288], "X": [96, 96, 142, 167, 177, 177, 266, 266, 282]}, "dispersion_cm-1": {"(ζ, 0, 0)": {"ζ = 0": [0, 0, 0, 192, 192, 204, 229, 229, 264], "ζ = 1/4*": [35, 35, 66, 191, 191, 198, 236, 236, 266], "ζ = 1/2": [67, 67, 119, 179, 186, 186, 249, 249, 271], "ζ = 3/4*": [88, 88, 146, 163, 180, 180, 261, 261, 278], "ζ = 1": [96, 96, 142, 167, 177, 177, 266, 266, 282]}, "(ζ, ζ, 0)": {"ζ = 0": [0, 0, 0, 192, 192, 204, 229, 229, 264], "ζ = 1/4*": [47, 51, 90, 189, 192, 198, 227, 242, 272], "ζ = 1/2": [84, 98, 130, 173, 189, 193, 231, 260, 283], "ζ = 3/4*": [97, 110, 146, 148, 180, 189, 252, 265, 286], "ζ = 1": [96, 96, 142, 167, 177, 177, 266, 266, 282]}, "(ζ, ζ, ζ)": {"ζ = 0": [0, 0, 0, 192, 192, 204, 229, 229, 264], "ζ = 1/8*": [30, 30, 59, 192, 192, 203, 230, 230, 268], "ζ = 1/4": [58, 58, 108, 191, 191, 198, 232, 232, 279], "ζ = 3/8*": [80, 80, 140, 190, 190, 192, 233, 233, 286], "ζ = 1/2": [89, 89, 152, 188, 189, 189, 234, 234, 288]}}, "density_of_states": {"bin_width_cm-1": 20, "percent_of_modes": [0, 1, 2, 4, 12, 5, 5, 8, 7, 22, 0, 6, 12, 7, 9]}, "mean_frequency_cm-1": 181, "mean_frequency_by_element_cm-1": {"Ti": 244, "Ir": 134, "Sb": 166}, "debye_temperature_of_the_mean_frequency_K": 348, "widest_gap_cm-1": 22, "branch_groups": [{"branches": 6, "range_cm-1": [0, 204], "kinetic_energy_percent": {"Ir": 48, "Sb": 45}}, {"branches": 3, "range_cm-1": [226, 288], "kinetic_energy_percent": {"Ti": 86, "Sb": 10}}], "zero_point_energy_meV_per_atom": 33.7, "vibrational_free_energy_meV_per_atom": {"50 K": 33, "100 K": 30, "200 K": 13, "298 K": -14, "600 K": -141, "1000 K": -369}, "vibrational_entropy_J_per_K_mol_atoms": {"50 K": 2.6, "100 K": 9.6, "200 K": 22.4, "298 K": 31.3, "600 K": 48.1, "1000 K": 60.7}, "isochoric_heat_capacity_J_per_K_mol_atoms": {"50 K": 5.8, "100 K": 14.7, "200 K": 21.4, "298 K": 23.2, "600 K": 24.5, "1000 K": 24.8}, "isochoric_specific_heat_at_298_K_J_per_g_K": 0.193, "mean_on_site_force_constant_N_per_m": {"Ti": 173, "Ir": 232, "Sb": 217}, "rms_displacement_along_one_axis_at_298_K_Å": {"Ti": 0.064, "Ir": 0.061, "Sb": 0.062}, "rms_displacement_along_one_axis_at_0_K_Å": {"Ti": 0.04, "Ir": 0.028, "Sb": 0.031}}, "ground_state": {"method": "r²SCAN", "program": "dft", "energy_above_hull_meV_per_atom": 0, "magnetic_order": "none"}, "notes_on_the_results": {"notes": ["The zone's boundary is listed only where a wave doubles the cell. The softest mode there has 69% of its kinetic energy on Ir and 28% on Sb, and moves the atoms mostly across the wavevector. Ir moves furthest.", "The remaining notes are on the crystal's structure and ground state.", "Without spin–orbit coupling, a narrow gap in r²SCAN of a compound of Sb, Te, Hg or Tl can be too wide as well as too narrow."]}, "run_times": {"this_property": ["r²SCAN single point, 8 runs: from 7 s (3 atoms, 8×8×8 k-mesh) to 34 s (6 atoms, 256 k-points) on 4 vCPUs (AMD EPYC), summing to 3.1 min.", "r²SCAN single point, 16 runs (12 atoms, 128 k-points): 15 to 24 s each on 16 vCPUs, summing to 5.2 min.", "r²SCAN DFPT permittivity and Born charges with their ground state (3 atoms, 6×6×6 k-mesh, further k-points of its own for the field's response): 8 s on 4 vCPUs (AMD EPYC).", "phonopy, phonon spectrum and thermal properties from given force constants (3 atoms): 2 s on 4 vCPUs (Intel Xeon).", "phonopy, phonon density of states from given force constants (3 atoms): 2 s on 4 vCPUs (Intel Xeon).", "phonopy, phonon dispersion from given force constants (3 atoms): 1 s on 4 vCPUs (Intel Xeon).", "Together these used 97 vCPU-minutes."]}}